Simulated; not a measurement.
{"formula": "NbIr2Zn", "space_group": "I4/mmm", "property": "orbital make-up of the electronic states", "method": {"name": "r²SCAN, with Löwdin's projections of the states", "program": "our DFT code", "known_error": "In our tests on 61 crystals, our DFT code and VASP agreed within 0.05 eV on a centre and 1 point on a share nine times in ten, but another choice of orbitals often changes a share by 10 to 60% of itself, and typically moves a centre by 0.1 eV, or by 0.3 for an early metal's d and 0.7 for a metal's p."}, "notes": ["Our DFT code projects the states on free atoms' orbitals, made orthogonal by Löwdin's method, and our own script averages over energy, so counts and shares are approximate.", "A shell's centre is the mean energy of the middle 80% of its filled states, over all its element's atoms, and its marks are the means around their 10% and 90% points. Its count includes its share of the bonds, so a formally empty shell has one too.", "In our tests against measurement (in arXiv:1505.05245 and arXiv:2007.11150), r²SCAN put the d states of Zn and Cd 1.6 to 3.2 eV too high.", "Energies are from the Fermi level, and states are counted down to −12 eV, or −17 for Nb 4d and Zn 3d. A shell may have gaps between its marks, so its centre is a mean and needn't be a level. Weight in a distant band can pull a mark far out, and the centre too.", "Densities of states are of both spins, and are converged to about 5%, except beside narrow peaks and in dips. Those at the Fermi level are averaged over about 0.1 eV, so beside a steep edge they take in its tail.", "The rest of the states lies in shells that aren't named, such as most elements' outer s, or in no orbital, as between the atoms. Most metals' empty p shells aren't projected on, so their neighbours' counts and shares take in part of that weight.", "These states are calculated without spin–orbit coupling, which would split Ir 5d."], "values": {"filled_shells": {"Nb 4d": {"electrons_per_atom": 4.2, "centre_eV": -3.54, "lower_mark_eV": -6.4, "upper_mark_eV": -1.1}, "Ir 5d": {"electrons_per_atom": 8.1, "centre_eV": -3.2, "lower_mark_eV": -5.6, "upper_mark_eV": -1.2}, "Zn 3d": {"electrons_per_atom": 9.9, "centre_eV": -7.51, "lower_mark_eV": -7.7, "upper_mark_eV": -6.5}}, "states_at_the_fermi_level_per_eV_per_atom": 0.31, "mean_states_per_eV_per_atom_in_ranges_from_the_fermi_level": {"−1.5 to 0 eV": 0.62, "−0.3 to 0 eV": 0.31, "0 to 0.3 eV": 0.34, "0 to 1.5 eV": 0.5}, "shares_at_the_fermi_level_percent": {"Ir 5d": 44, "Nb 4d": 34, "Zn 3d": 1, "the rest": 22}, "states_at_the_fermi_level_per_eV_per_atom_of_its_element": {"Nb 4d": 0.42, "Ir 5d": 0.27, "Zn 3d": 0.011}}, "structure": {"cell": {"a": 4.071, "c": 7.169}, "sites": [["Nb", "2a", 0, 0, 0], ["Ir", "4d", 0, 0.5, 0.25], ["Zn", "2b", 0, 0, 0.5]], "relaxed_in": "r²SCAN", "starting_structure": "a calculated one from the Alexandria database"}, "ground_state": {"method": "r²SCAN", "program": "our DFT code", "energy_above_hull_meV_per_atom": 0, "magnetic_order": "none"}, "notes_on_the_results": {"notes": ["Within 1.5 eV of the Fermi level the density of states, per eV and atom and averaged over about 0.1 eV, is highest (1.28) at −1.45 eV. Within 1.5 eV of the Fermi level it is lowest (0.20) at +0.65 eV."]}, "run_times": {"this_property": ["Our DFT code, r²SCAN single point with density of states (4 atoms, 10×10×10 k-mesh, 19×19×19 k-mesh for the density of states): 28 s on 4 vCPUs (AMD EPYC)."]}}